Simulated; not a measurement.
{"formula": "CaZn2Bi2", "space_group": "P-3m1", "property": "relaxed structure and formation energy", "method": {"name": "r²SCAN+rVV10", "program": "dft"}, "notes": ["A learned potential took the relaxation's first steps, and DFT finished it. No distortion of lower symmetry was looked for, except any that an order of spins or orbitals brings, so the crystal may be unstable against one.", "The hull is built from a list of measured and predicted phases of these elements, in the same method. Most of those were relaxed by a learned potential and then loosely by DFT, which in a few left the potential's cell as it was.", "Without spin–orbit coupling, which lowers free atoms of Tl, Pb, Bi and Po, the cohesive energy is too high.", "The states at the Fermi level are averaged over about 0.1 eV.", "The formation energy is relative to fcc Ca, hcp Zn and rhombohedral Bi.", "Our list of phases has no other structure of this formula, so none was compared."], "values": {"formation_energy_eV_per_atom": -0.355, "energy_above_hull_meV_per_atom": 59, "cohesive_energy_eV_per_atom": 2.49, "band_gap_eV": 0.0, "states_at_fermi_level_per_eV_per_atom": 0.04, "unenhanced_sommerfeld_coefficient_mJ_per_K2_per_mol_of_atoms": 0.09, "density_g_per_cm3": 7.27, "volume_Å3_per_atom": 26.9, "magnetic_order": "none", "formation_energy_with_spin_orbit_eV_per_atom": -0.332, "band_gap_with_spin_orbit_eV": 0.0, "states_at_fermi_level_with_spin_orbit_per_eV_per_atom": 0.04, "dimensions_of_bonding": 3, "is_polar": false, "nearest_neighbours_Å": {"Zn–Bi": 2.77, "Ca–Bi": 3.24}, "neighbours": {"Ca": "6 Bi at 3.24 Å and 6 Zn at 3.84 Å", "Zn": "4 Bi (3 at 2.77 and 1 at 2.82 Å), 3 Zn at 3.26 Å and 3 Ca at 3.84 Å", "Bi": "4 Zn (3 at 2.77 and 1 at 2.82 Å) and 3 Ca at 3.24 Å"}, "lowest_mixture_of_other_formulas": [{"formula": "Ca9Zn4Bi9", "space_group": "Pbam", "share_of_atoms": 0.427, "formation_energy_eV_per_atom": -0.812, "structure_is_from": "the Materials Project"}, {"formula": "Ca4Zn51", "space_group": "R-3", "share_of_atoms": 0.348, "formation_energy_eV_per_atom": -0.193, "structure_is_from": "the Materials Project"}, {"formula": "Bi", "share_of_atoms": 0.225}], "energy_above_that_mixture_meV_per_atom": 59}, "structure": {"cell": {"a": 4.54, "c": 7.533}, "sites": [["Ca", "1a", 0, 0, 0], ["Zn", "2d", "1/3", "2/3", 0.3719], ["Bi", "2d", "1/3", "2/3", 0.7468]], "relaxed_in": "r²SCAN+rVV10", "before_relaxation": {"source": "a calculated one from the Open Quantum Materials Database", "space_group": "P-3m1", "cell": {"a": 4.621, "c": 7.614}, "sites": [["Ca", "1a", 0, 0, 0], ["Zn", "2d", "1/3", "2/3", 0.3701], ["Bi", "2d", "1/3", "2/3", 0.7487]]}}, "notes_on_the_results": {"notes": ["The values with spin–orbit coupling rest on a further run, with no atom moved. All the others leave it out. In our tests on four compounds of Pb, formation energies lay 0.12 eV per atom below measured enthalpies on average without the coupling, and 0.03 below with it. The coupling's change in the states at the Fermi level is only rough, above all near a band's edge, since its tetrahedra aren't corrected for the bands' curvature. The states vary steeply with energy near the Fermi level, so their average can be far from the density at that level itself.", "The relaxed crystal is itself among the listed phases, one built by analogy with a form of CaZn₂Sb₂.", "No lower state came from starting with parallel spins.", "It has no gap, as the valence and conduction bands overlap, by at least 0.52 eV.", "With spin–orbit coupling it has no gap, as the valence and conduction bands overlap by at least 0.81 eV. Without it there is none, as they overlap by at least 0.52 eV. The two overlaps come from different k-points, so a change in them needn't all be the coupling's."], "on_the_method": {"known_error": "On compounds with a large volume per atom in our tests, it missed measured formation enthalpies by 0.06 eV per atom and volumes by 1.7% on average. Its competing phases and elements may have used any of our builds. Put on one zero, their energies agreed within 0.13 meV per atom in nine of ten, but about one magnetic run in fifty ended in another state."}}, "run_times": {"relaxation_and_ground_state": ["The learned potential PET-MAD, first guess at the structure, which DFT may not use (5 atoms): 11 s on 4 vCPUs (Intel Xeon).", "r²SCAN+rVV10 single point, 5 runs (5 atoms): from 6 s (288 k-points, light settings) to 11 s (847 k-points) on 4 vCPUs (AMD EPYC), summing to 43 s.", "r²SCAN+rVV10 relaxation (5 atoms, 320 k-points, 6 steps): 15 s on 4 vCPUs (AMD EPYC).", "r²SCAN+rVV10 single point with band energies, 2 runs (5 atoms, 450 k-points): 8 s (bands at 679 k-points) and 9 s (bands at 202 k-points) on 16 vCPUs (AMD EPYC).", "r²SCAN+rVV10 single point with band energies, 2 runs (5 atoms, 450 k-points): 7 s (bands at 9 k-points) and 7 s (bands at 6 k-points) on 4 vCPUs (AMD EPYC).", "r²SCAN+rVV10 single point with density of states (5 atoms, 196 k-points, 1,568-point k-mesh for the density of states): 9 s on 4 vCPUs (AMD EPYC).", "r²SCAN+rVV10+SOC single point with density of states (5 atoms, 196 k-points, 1,568-point k-mesh for the density of states): 12 s on 16 vCPUs (AMD EPYC).", "r²SCAN+rVV10+SOC single point with band energies (5 atoms, 196 k-points, bands at 10 k-points): 5 s on 16 vCPUs (AMD EPYC).", "Together these used 15 vCPU-minutes."]}}